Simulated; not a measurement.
{"formula": "NiIr3", "space_group": "P-6m2", "property": "optical response and colour of a metal", "method": {"name": "r²SCAN", "program": "dft", "known_error": "In our tests on 21 metals, its reflectance near 633 nm missed the measured one by 4 percentage points in the median, but by 19 to 28 in copper, TiN and AuAl₂, and in an earlier test by 38 in VN."}, "notes": ["The spectrum is that of independent particles, without local fields or spin–orbit coupling. The free electrons' damping isn't calculated, but taken as 0.1 eV. The transitions between bands are smeared by 0.1 eV, and their lifetimes, which would smooth peaks and dips, are left out.", "A reflectance is a flat surface's at normal incidence, and the colour is that of its mirror reflection in daylight. They and ε are means over polarisations. The film is free-standing and has that mean ε, and the sunlight is AM1.5G. The sphere is far smaller than the wavelength, and a value for a range is a mean over photon energy.", "These are the figures of the magnetic order that is given, and can change much with that order. The plasma energy and colour can be far off if the moments are false.", "The lowest plasmon is taken as the first energy at which ε₁ rises through zero with an ε₂ under 2, or under 5 if that zero is sharp.", "The remaining notes are on the crystal's structure and ground state.", "r²SCAN can give a metal moments that are too large, or that the real one lacks, and can choose the wrong order."], "structure": {"cell": {"a": 2.705, "c": 8.523}, "sites": [["Ni", "1a", 0, 0, 0], ["Ir", "1b", 0, 0, 0.5], ["Ir", "2h", "1/3", "2/3", 0.24]], "relaxed_in": "r²SCAN", "starting_structure": "a calculated one from the Alexandria database"}, "values": {"unscreened_plasma_energy_of_free_electrons_eV": 6.17, "least_unscreened_plasma_energy_over_polarisations_eV": 4.2, "polarisation_of_plasmon_and_onset": "across c", "lowest_plasmon_eV": null, "interband_onset_eV": null, "reflectance_percent": {"450 nm": 67, "550 nm": 68, "633 nm": 69, "650 nm": 70}, "permittivity_at_633_nm": {"ε1": -13, "ε2": 32}, "interband_ε2": {"0.5 eV": 215, "0.75 eV": 122, "1 eV": 71, "1.25 eV": 44, "1.5 eV": 36, "2 eV": 32, "3 eV": 24, "5 eV": 6.8}, "plasmonic_quality_−ε1/ε2_at_633_nm": 0.39, "colour_CIELAB": {"L*": 86, "a*": -1, "b*": 1, "C*": 1}, "sunlight_absorbed_by_an_opaque_piece_percent": 26, "daylight_through_a_10_nm_film_percent": 12, "width_of_hyperbolic_range_eV": 0.0, "absorption_of_a_small_sphere_in_water_um2_per_um3": {"400 to 700 nm": 8.6, "700 to 1350 nm": 2.5}, "mean_interband_ε2_from_800_to_2500_nm": 86}, "ground_state": {"method": "r²SCAN", "program": "dft", "energy_above_hull_meV_per_atom": 86, "magnetic_order": "antiferromagnetic"}, "notes_on_the_results": {"notes": ["The free electrons' plasma energy is 6.17 eV (6.9 across c and 4.2 along c). The plasmon is given for light polarised across c, where the crystal conducts best. That polarisation's ε₁ first rises through zero at 7.90 eV, but with an ε₂ of 3.4 that is too damped to count as a plasmon. With such a loss a zero counts only if its width is under a fifth of its energy, and this one's width is 3.62 eV. That polarisation has no plasmon up to 24 eV.", "For light polarised across c, the ε₂ of the transitions between bands is already over 1 at 0.3 eV, the lowest energy that is looked at, so no onset is given.", "At 633 nm, depending on the polarisation, it reflects 66% across c and 73% along c, a contrast of 6 points by the unrounded values.", "The absorption of a small sphere of it in water has no strong, clear peak between 0.5 and 5 eV, but rises to 57 μm² per μm³ by 5 eV. The sphere's plasmon needs ε₁ near −3.5 and a small ε₂.", "From 0.33 eV to 0.43 eV, ε₁ is negative for one polarisation and positive for another, and that is the widest of several such stretches. But to count as hyperbolic it has to be larger in size than ε₂ in both, and no such range is 0.05 eV wide. Within that stretch it comes nearest at 0.40 eV, where ε is −220 + 214i across c and 13 + 423i along c.", "The remaining notes are on the crystal's structure and ground state.", "Another structure of this formula, one from the Materials Project in space group I4/mmm, lies 67 meV per atom below the crystal."]}, "run_times": {"this_property": ["r²SCAN single point with independent-particle optics (8 atoms, 972 k-points, 151 bands, k·p interpolation between the k-points, spin-polarised): 7.7 min on 4 vCPUs (Intel Xeon)."]}}